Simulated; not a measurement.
{"material": "ZrO2 with Bi on 18.8% of the cation sites and compensating vacancies on 4.69% of the O sites, stress-free", "series": ["ZrO2 with 6 X on cation sites and 3 anion vacancies, in a cell of 32 formula units, stress-free: the element X changes", "ZrO2 with 2n Bi on cation sites and n anion vacancies, in a cell of 32 formula units, stress-free: the number n changes"], "method": "Plane-wave PAW DFT in our DFT code, with static nuclei, in a neutral periodic cell of 32 formula units, Zr26Bi6O61. Structures were searched with the learned potential PET-MAD, which also proposed the steps, and relaxed on r²SCAN+rVV10's forces at the k-point (¼, ¼, ¼). Values in r²SCAN, PBEsol and LDA are each relaxed again in that functional, on its own lattice, and HSE06's are single points on the r²SCAN+rVV10 structures. Energies, gaps and charges are taken on four k-points that include Γ, after a search for lower electronic states, which also tries spin in the main method, and in the others if the gap is narrow. A gap is between the last filled and the first empty level there, a defect's included. The smooth cutoff is centred at 570 eV, or 510 eV in HSE06. The cell's edges are free and its angles held. The polar phase's long axis is a, its polar and spacer layers alternate along b, and its polar axis is c. Space groups are those of the pure oxides. The starting state was tested for a plateau by relaxing its atoms further, towards 0.001 eV/Å, and then its cell if they moved, and any fall of over 0.5 meV per formula unit was kept. The reversed states and any minimum on a route weren't tested so. The cations are in one fixed quasi-random arrangement. Coordinations are Hoppe's effective ones, with their weighted bond lengths. The dopants' and vacancies' sites aren't searched again in the reversed state, so it can differ in energy. Uniform reversal is a climbing elastic band on which the rows of anions along c are held in step, as is the ions' net shift along a and b. The atoms are otherwise free. A barrier is its top over the starting state. That top wasn't tested for a second unstable direction, so a lower way may lie beside it. The polarisation is half the charge that a reversal moves along c, by Berry phases. Those phases, and the images' and the reversed state's energies, are at (¼, ¼, ¼). The steepest slope is the field along c at which the band's own path would run downhill throughout. Nothing is relaxed in a field, so it only estimates the intrinsic coercive field. Real films switch by nuclei and moving walls, at lower fields. The free path holds no atoms, and its barrier depends on the cell's size. It was searched with PET-MAD, on which its way between the saddles rests. The other methods have only the saddle that is highest in the main one.", "known_errors": ["The checks against measurements give mean differences, for r²SCAN+rVV10 unless another method is named. Our marks were set beforehand. A value's is in brackets, and changes between compositions or stresses have to be within 50% of their size, with 80% going the right way.", "The polarisation by the tetragonal route, against spontaneous ones inferred from Y-doped HfO2 films: 12% off on 3 values (mark 20%). This met our marks.", "That polarisation, against √3 times the remanent one of (111) HfO2 films with Ce, Y or Zr: 2.1 times as large on 5 values (mark 20%); the changes are 46% off; 2 of 2 go the right way. This missed our marks. A remanent value counts only the part of a film that is polar and switches.", "The steepest slope of a uniform reversal's energy against its polarisation, on the route where it's least, against the coercive fields along c of (111) HfO2 films with Ce, Y or Zr: 7.7 times as large on 5 values (mark 50%). This missed our marks. Films switch by nuclei and moving walls.", "Barriers have no measured values. Other dopants weren't checked, nor the effects of vacancies or strain.", "VASP's r²SCAN+rVV10 differs by 4% on 22 barriers (of 74 meV per formula unit on average).", "In undoped crystals, on 24 barriers (of 106 meV per formula unit on average), the differences from the RPA are 5% for r²SCAN+rVV10, 7% for r²SCAN, 5% for PBEsol, 9% for LDA and 12% for HSE06.", "The free path is searched twice, the second time harder, and the lower sound one is kept. ", "Our DFT code warns that the Berry phases' mesh is coarse, but 2×2×4 k-points changed 15 polarisations by 0.3% at most.", "Another quasi-random arrangement of the dopants changed 48 uniform barriers by 11% on average, and 37 meV per formula unit at most."], "doubts": ["Some of these results are doubtful; see the notes after them."], "starting_state": {"r²SCAN+rVV10": {"a_b_c_A": [5.363, 5.135, 5.161], "volume_per_cation_site_A3": 35.53, "by_element": {"Bi": {"coordination": 5.3, "bond_A": 2.285, "bader_charge_e": 1.96}, "Zr": {"coordination": 6.4, "bond_A": 2.136, "bader_charge_e": 2.68}, "O": {"coordination": 3.2, "bond_A": 2.15, "bader_charge_e": -1.33}}, "mean_anion_shifts_from_fluorite_A": {"tetragonal_along_a": 0.371, "polar_along_c": 0.248, "antipolar_along_c": 0.283}}, "gap_eV": {"r²SCAN+rVV10": 2.86, "HSE06": 3.58}}, "uniform_reversal": {"by the tetragonal structure": {"motion": "The threefold oxygens go back through their fluorite sites, and the same layers end polar.", "no_band_to_a_reversed_state": "In r²SCAN+rVV10 the reversed state relaxed to a structure nearer to the tetragonal phase. It ended 0.38 Å rms from the pure tetragonal phase, with 6 atoms over 0.7 Å from its sites, and 23% of the way to the antipolar phase.", "r²SCAN+rVV10": {"tetragonal_minimum": "a distorted one, in which only 43% of the Hf and Zr that could have eight bonds keep them", "anions'_mean_travel_against_the_cations_A": 0.22, "effective_charge_of_an_anion_over_that_travel_e": -1.95, "images": {"charge_switched_uC_per_cm2": [0.0, 4.0, 8.8, 15.4, 23.4, 31.6, 37.0], "energy_meV_per_formula_unit": [0.0, 8.2, 21.7, 26.9, 18.4, -4.6, -17.7], "largest_force_left_eV_per_A": 0.04}}, "top": {"r²SCAN+rVV10": {"a_b_c_A": [5.342, 5.144, 5.177], "volume_per_cation_site_A3": 35.57, "by_element": {"Bi": {"coordination": 5.6, "bond_A": 2.3, "bader_charge_e": 1.96}, "Zr": {"coordination": 6.1, "bond_A": 2.13, "bader_charge_e": 2.68}, "O": {"coordination": 3.1, "bond_A": 2.147, "bader_charge_e": -1.34}}, "mean_anion_shifts_from_fluorite_A": {"tetragonal_along_a": 0.321, "polar_along_c": 0.148, "antipolar_along_c": 0.178}}, "gap_eV": {"r²SCAN+rVV10": 2.92, "HSE06": 3.65}}}, "with the layers changing roles": {"motion": "The spacer layers turn polar as the polar ones turn into spacers. Halfway is the Pbcn structure, or the tetragonal one where the antipolar shift vanishes.", "no_band_to_a_reversed_state": "In r²SCAN+rVV10 the reversed state relaxed to a structure nearer to the tetragonal phase. It ended 0.40 Å rms from the pure tetragonal phase, with 6 atoms over 0.7 Å from its sites, and 26% of the way to the antipolar phase."}, "across the cation planes": {"motion": "The threefold oxygens go on through a plane of cations, by the Pbcm structure. That moves charge the opposite way to the other two routes.", "barrier_meV_per_formula_unit": {"r²SCAN+rVV10": 148.0, "r²SCAN": 159.3, "PBEsol": 146.5, "LDA": 142.7, "HSE06": 179.4}, "polarisation_uC_per_cm2": {"r²SCAN+rVV10": 66.8, "r²SCAN": 68.4, "PBEsol": 67.4, "LDA": 67.2}, "steepest_slope_as_a_field_there_and_back_MV_per_cm": {"r²SCAN+rVV10": [15.5, 10.5], "r²SCAN": [16.3, 11.1], "PBEsol": [15.8, 10.7], "LDA": [17.1, 11.5]}, "reversed_state's_energy_meV_per_formula_unit": {"r²SCAN+rVV10": 48.6, "r²SCAN": 52.3, "PBEsol": 44.4, "LDA": 41.0}, "r²SCAN+rVV10": {"anions'_mean_travel_against_the_cations_A": 0.741, "effective_charge_of_an_anion_over_that_travel_e": -2.1, "images": {"charge_switched_uC_per_cm2": [0.0, 7.4, 17.4, 31.8, 49.9, 70.8, 86.4, 101.1, 114.9, 126.2, 133.6], "energy_meV_per_formula_unit": [0.0, 7.5, 34.3, 83.8, 130.6, 148.1, 136.8, 107.7, 76.5, 56.0, 48.6], "largest_force_left_eV_per_A": 0.05}}, "top": {"r²SCAN+rVV10": {"a_b_c_A": [5.368, 5.074, 5.096], "volume_per_cation_site_A3": 34.69, "by_element": {"Bi": {"coordination": 5.5, "bond_A": 2.298, "bader_charge_e": 1.95}, "Zr": {"coordination": 6.0, "bond_A": 2.125, "bader_charge_e": 2.66}, "O": {"coordination": 3.0, "bond_A": 2.133, "bader_charge_e": -1.33}}, "mean_anion_shifts_from_fluorite_A": {"tetragonal_along_a": 0.387, "polar_along_c": 0.635, "antipolar_along_c": 0.629}}, "gap_eV": {"r²SCAN+rVV10": 2.85, "HSE06": 3.61}}}}, "lowest_free_path_found": {"search": "PET-MAD relaxed 2 paths, towards 1 reversed state. The one that was kept, by its r²SCAN+rVV10 top, began as the route across the cation planes, taken by single rows of oxygen. It has 8 high summits in PET-MAD, of which r²SCAN+rVV10 refined 2.", "barrier_meV_per_formula_unit": {"r²SCAN+rVV10": 65.3, "r²SCAN": 68.7, "PBEsol": 57.3, "LDA": 55.6, "HSE06": 74.0}, "r²SCAN+rVV10": {"barrier_eV_per_cell": 2.09, "barrier_over_the_lowest_uniform_one": 0.44, "rows_of_oxygen_at_the_top": {"under a fifth of the way": 0, "on their way": 1, "over four fifths of the way": 7}}, "top": {"r²SCAN+rVV10": {"a_b_c_A": [5.325, 5.128, 5.174], "volume_per_cation_site_A3": 35.31, "by_element": {"Bi": {"coordination": 5.6, "bond_A": 2.306, "bader_charge_e": 1.96}, "Zr": {"coordination": 6.5, "bond_A": 2.141, "bader_charge_e": 2.67}, "O": {"coordination": 3.3, "bond_A": 2.157, "bader_charge_e": -1.33}}, "mean_anion_shifts_from_fluorite_A": {"tetragonal_along_a": 0.294, "polar_along_c": 0.932, "antipolar_along_c": 0.907}}, "gap_eV": {"r²SCAN+rVV10": 2.6, "HSE06": 3.33}}}, "changes": {"from": "ZrO2, stress-free", "the barrier to uniform reversal across the cation planes, in meV per formula unit": {"r²SCAN+rVV10": 18.9, "r²SCAN": 16.9, "PBEsol": 11.7, "LDA": 12.0, "HSE06": 15.6, "methods_agree_on_the_sign": "yes"}, "the barrier on the lowest free path found, in meV per formula unit": {"r²SCAN+rVV10": 23.1, "r²SCAN": 27.9, "PBEsol": 15.7, "LDA": 17.3, "HSE06": 33.1, "methods_agree_on_the_sign": "yes", "note": "The two paths lead to different reversed states, by different routes, which the methods can rank differently. The two paths differ in kind, as only one has its rows in step at its top."}, "the polarisation that reverses across the cation planes, in μC/cm²": {"r²SCAN+rVV10": 0.3, "r²SCAN": 0.6, "PBEsol": 1.2, "LDA": 1.1, "methods_agree_on_the_sign": "too close to tell"}}, "r²SCAN+rVV10_structure_at_the_top_across_the_cation_planes": {"cell_A": [[10.735, 0.0, 0.0], [0.0, 10.148, 0.0], [0.0, 0.0, 10.191]], "fractional_positions": {"Bi": "0.0119 0.9989 0.9699; 0.2392 0.5165 0.2335; 0.4855 0.2436 0.2215; 0.5159 0.4966 0.4752; 0.4915 0.7495 0.7138; 0.7331 0.5156 0.2330", "Zr": "0.0112 0.0151 0.4709; 0.9986 0.2348 0.2265; 0.9794 0.2358 0.7206; 0.0076 0.5185 0.9691; 0.0181 0.5064 0.4732; 0.9870 0.7406 0.2181; 0.9823 0.7437 0.7271; 0.2378 0.0129 0.2254; 0.2323 0.0069 0.7322; 0.2638 0.2370 0.9613; 0.2642 0.2287 0.4937; 0.2165 0.4942 0.7392; 0.2672 0.7349 0.9638; 0.2567 0.7592 0.4796; 0.5126 0.0101 0.9667; 0.5151 0.0168 0.4705; 0.4845 0.2386 0.7164; 0.5117 0.5200 0.9665; 0.4872 0.7422 0.2315; 0.7334 0.0181 0.2237; 0.7338 0.0103 0.7342; 0.7583 0.2429 0.9648; 0.7672 0.2334 0.4931; 0.7394 0.5111 0.7233; 0.7636 0.7419 0.9735; 0.7739 0.7449 0.4852", "O": "0.1438 0.1809 0.1108; 0.1289 0.1565 0.3534; 0.1201 0.1379 0.6029; 0.1253 0.1587 0.8448; 0.0215 0.4231 0.2555; 0.1985 0.4137 0.4705; 0.0459 0.4203 0.7229; 0.1836 0.4212 0.9435; 0.1293 0.6471 0.0973; 0.1245 0.6561 0.3498; 0.1431 0.6349 0.5984; 0.1192 0.6501 0.8462; 0.0585 0.9286 0.2392; 0.1889 0.9338 0.4689; 0.0539 0.9263 0.7477; 0.2049 0.9208 0.9649; 0.3686 0.0936 0.0898; 0.3665 0.0974 0.3534; 0.3736 0.0843 0.6039; 0.3738 0.1060 0.8453; 0.4485 0.2942 0.4902; 0.3040 0.3204 0.7035; 0.4293 0.3406 0.9688; 0.3808 0.6162 0.0918; 0.3649 0.6281 0.3584; 0.3648 0.5910 0.8363; 0.3130 0.8373 0.2315; 0.4421 0.8334 0.4841; 0.2888 0.8221 0.7050; 0.4424 0.8271 0.9624; 0.6226 0.1477 0.0956; 0.6343 0.1555 0.3512; 0.6254 0.1406 0.6029; 0.6181 0.1561 0.8493; 0.5293 0.4549 0.2540; 0.7031 0.4156 0.4639; 0.5604 0.4200 0.7242; 0.6788 0.4183 0.9825; 0.6258 0.6556 0.1028; 0.6370 0.6688 0.3532; 0.6559 0.6462 0.6035; 0.6320 0.6424 0.8552; 0.5596 0.9264 0.2251; 0.6923 0.9248 0.4700; 0.5542 0.9407 0.7450; 0.6987 0.9302 0.9660; 0.8544 0.1477 0.1152; 0.8766 0.1134 0.3510; 0.8750 0.0909 0.6020; 0.8658 0.1115 0.8453; 0.9445 0.3223 0.4956; 0.8000 0.3204 0.7121; 0.9319 0.3411 0.9696; 0.8797 0.6106 0.0982; 0.8857 0.6273 0.3567; 0.8894 0.5971 0.6024; 0.8706 0.5968 0.8477; 0.8206 0.8453 0.2067; 0.9514 0.8337 0.5123; 0.8037 0.8265 0.7331; 0.9473 0.8019 0.9590"}}, "notes_on_the_results": {"doubts": ["Of two searches for the stress-free polar phase, before any neutral vacancy was added, the less distorted cell was kept, which lay 17% of the way to another phase or variant. The other, at 26%, was 4 meV per formula unit lower in r²SCAN+rVV10."]}, "run_times": ["tighter r²SCAN+rVV10 relaxations of the phases in our DFT code, 12 runs (93 atoms): 64 to 321 s each on 8 vCPUs (AMD EPYC, Intel Xeon).", "one route's r²SCAN+rVV10 relaxations and elastic bands in our DFT code, with starts and steps from PET-MAD, 3 runs (93 atoms): 920 to 1,419 s each on 8 vCPUs (AMD EPYC).", "a search for paths with PET-MAD, and its r²SCAN+rVV10 saddles in our DFT code, 2 runs (93 atoms): 838 to 978 s each on 16 vCPUs (AMD EPYC).", "r²SCAN+rVV10 single points in our DFT code, with a search for lower electronic states and Bader charges (93 atoms): 606 s on 16 vCPUs (AMD EPYC).", "the phases, bands and saddle relaxed again in r²SCAN, in our DFT code, with steps from PET-MAD (93 atoms): 925 s on 8 vCPUs (AMD EPYC).", "tighter r²SCAN relaxations of the phases in our DFT code (93 atoms): 898 s on 8 vCPUs (Intel Xeon).", "r²SCAN single points in our DFT code, with a search for lower electronic states (93 atoms): 310 s on 16 vCPUs (AMD EPYC).", "the phases, bands and saddle relaxed again in PBEsol, in our DFT code, with steps from PET-MAD (93 atoms): 754 s on 8 vCPUs (AMD EPYC).", "tighter PBEsol relaxations of the phases in our DFT code (93 atoms): 146 s on 8 vCPUs (AMD EPYC).", "PBEsol single points in our DFT code, with a search for lower electronic states (93 atoms): 77 s on 16 vCPUs (AMD EPYC).", "the phases, bands and saddle relaxed again in LDA, in our DFT code, with steps from PET-MAD (93 atoms): 1,296 s on 8 vCPUs (AMD EPYC).", "tighter LDA relaxations of the phases in our DFT code (93 atoms): 368 s on 8 vCPUs (Intel Xeon).", "LDA single points in our DFT code, with a search for lower electronic states (93 atoms): 112 s on 16 vCPUs (AMD EPYC).", "HSE06 single points in our DFT code, with a search for lower electronic states (93 atoms): 51 s on one H200.", "r²SCAN+rVV10 single points in our DFT code, with a search for lower electronic states and Berry phases (93 atoms): 479 s on 16 vCPUs (AMD EPYC).", "r²SCAN single points in our DFT code, with a search for lower electronic states and Berry phases (93 atoms): 336 s on 16 vCPUs (Intel Xeon).", "PBEsol single points in our DFT code, with a search for lower electronic states and Berry phases (93 atoms): 114 s on 16 vCPUs (AMD EPYC).", "LDA single points in our DFT code, with a search for lower electronic states and Berry phases (93 atoms): 97 s on 16 vCPUs (AMD EPYC).", "r²SCAN+rVV10 single points in our DFT code, with a search for lower electronic states, 2 runs (93 atoms): 123 to 146 s each on 16 vCPUs (AMD EPYC)."]}